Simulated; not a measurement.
{"formula": "Ca2RhHfO6", "space_group": "P2_1/c", "property": "Bader charges", "method": {"name": "r²SCAN, with Bader's analysis of the density", "program": "our DFT code", "known_error": "In our tests on over 100 crystals, our DFT code's and VASP's mean charges of an element differed by 0.01 e in the median, and by about 0.3 e at most, in perchlorates, where our DFT code's match a calculation with all the electrons."}, "notes": ["A Bader charge is not an oxidation state: in a salt it's usually smaller, and in an alloy it also counts how the atoms share the space.", "Our own script averages the atoms' charges, and gives any maximum of the density on a bond between two like atoms of a non-metal or metalloid to those atoms.", "Electrons between the atoms, as in an electride, count as an atom's unless the density has a maximum there.", "The values leave out spin–orbit coupling.", "The remaining notes are on the crystal's structure and ground state.", "Without a U, r²SCAN can turn an insulating oxide or halide with moments into a metal.", "The magnetic orders were compared without spin–orbit coupling, which is strong on Rh, and can change which is lowest.", "r²SCAN can give a metal moments that are too large, or that the real one lacks, and can choose the wrong order."], "structure": {"cell": {"a": 5.478, "b": 5.628, "c": 9.495, "beta": 125.02}, "sites": [["Ca", "4e", 0.2343, 0.0518, 0.7494], ["Rh", "2a", 0, 0, 0], ["Hf", "2d", 0.5, 0, 0.5], ["O", "4e", 0.1468, 0.2098, 0.4509], ["O", "4e", 0.243, 0.7041, 0.4481], ["O", "4e", 0.3386, 0.029, 0.2441]], "relaxed_in": "r²SCAN", "starting_structure": "a calculated one from the Alexandria database"}, "values": {"mean_charges_e": {"Ca": 1.6, "Rh": 1.66, "Hf": 2.64, "O": -1.25}, "mean_basin_volumes_Å3": {"Ca": 11.5, "Rh": 10.7, "Hf": 9.7, "O": 12.7}}, "ground_state": {"method": "r²SCAN", "program": "our DFT code", "energy_above_hull_meV_per_atom": 38, "magnetic_order": "ferromagnetic"}, "run_times": {"this_property": ["Our DFT code, r²SCAN single point with Bader charges (20 atoms, 448 k-points, spin-polarised): 97 s on 16 vCPUs (AMD EPYC)."]}}